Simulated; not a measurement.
{"formula": "Eu2ZnP2", "space_group": "Cmc2_1", "property": "plasma frequency and Fermi velocity", "method": {"name": "r²SCAN", "program": "The DFT code and BoltzTraP2 26.3.1", "known_error": "In our tests on 28 metals, its plasma frequencies missed the measured ones by 13% in the median and were mostly too high, most of all in the magnets Fe and FeSn, at 1.7 and 2.6 times the measured."}, "notes": ["BoltzTraP2 interpolated the bands from 1065 irreducible k-points. The sums over the Fermi surface are at 300 K, without spin–orbit coupling. The plasma frequency is Drude's, unscreened. All electrons are taken to have one mean free path λ, which isn't calculated. Correlations that make electrons heavier are left out.", "r²SCAN puts europium's filled 4f states too high, so the real crystal may be a semiconductor, with no Fermi surface.", "These are the figures of the magnetic order that is given, and can change much with that order.", "The remaining notes are on the crystal's structure and ground state.", "r²SCAN can make the volume of a compound of divalent Eu 5% too small.", "r²SCAN can choose the wrong magnetic order in a metal."], "caution": "Some of these results are doubtful; see the notes after them.", "structure": {"cell": {"a": 4.129, "b": 15.745, "c": 7.221}, "sites": [["Eu", "4a", 0, 0.0354, 0], ["Eu", "4a", 0, 0.2055, 0.3317], ["Zn", "4a", 0, 0.4042, 0.1459], ["P", "4a", 0, 0.1674, 0.7274], ["P", "4a", 0, 0.4384, 0.7977]], "relaxed_in": "r²SCAN", "starting_structure": "a measured one from the Crystallography Open Database"}, "values": {"plasma_frequency_eV": 0.69, "rms_fermi_velocity_1e5_m_per_s": 1.92, "resistivity_times_mean_free_path_1e-16_ohm_m2": 218, "lowest_plasma_frequency_eV": 0.47, "highest_plasma_frequency_eV": 0.97, "resistivity_times_mean_free_path_along_best_axis_1e-16_ohm_m2": 119, "resistivity_times_mean_free_path_along_worst_axis_1e-16_ohm_m2": 418, "spin_polarisation_of_current_percent": 96}, "ground_state": {"method": "r²SCAN", "program": "dft", "energy_above_hull_meV_per_atom": 0, "magnetic_order": "ferromagnetic"}, "notes_on_the_results": {"notes": ["The plasma frequency is 0.97 eV along a, 0.51 along b and 0.47 along c, with a root mean square of 0.69.", "The resistivity times λ is 119 × 10⁻¹⁶ Ω m² along a, 335 along b and 418 along c, with a harmonic mean of 218.", "The mean plasma frequency is 0.68 eV for the majority spin and 0.10 eV for the minority spin, which add in squares. In these sums the two spins have 0.11 and 0.00 states per eV and atom. With one relaxation time, the current's spin polarisation is 96%, in favour of the majority spin.", "In this method it has few carriers, whose number rests on a slight overlap of the bands, so these figures are only rough.", "The remaining notes are on the crystal's structure and ground state.", "r²SCAN puts europium's filled 4f states too high, which often closes a gap, and then makes its magnetic order unreliable. In that functional the crystal's electrons nearly fill whole bands, so the real one may well be a semiconductor."]}, "run_times": {"this_property": ["r²SCAN single point with band energies, 9 runs (10 atoms, 384 k-points, spin-polarised): from 44 s (bands at 80 k-points) to 95 s (bands at 320 k-points) on 16 vCPUs (AMD EPYC), summing to 11 min.", "BoltzTraP2, band interpolation and Boltzmann transport, 4 runs (10 atoms, 32 bands): from 7 s (80 irreducible k-points) to 19 s (1,065 irreducible k-points) on 4 vCPUs (AMD EPYC), summing to 44 s.", "Together these used 2.9 vCPU-hours."]}}